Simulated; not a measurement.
{"formula": "Ca2P2O7·2H2O", "space_group": "P-1", "property": "Seebeck coefficient against doping and temperature", "of": {"carriers": "holes"}, "method": {"name": "Boltzmann equation at a constant relaxation time, on HSE06's bands with spin–orbit coupling, as our own script fitted them to its levels and r²SCAN's", "program": "The DFT code and BoltzTraP2 26.3.1", "known_error": "In our only tests with gaps over 1 eV in r²SCAN, on three oxides and TiCoSb, whose gaps reach 2.2 eV, it fell short of all 14 measured coefficients, typically by a third. Our checks add no k-points between the lines that a note describes, so a value can occasionally be off by several times what they show, above all where many bands cross near an edge, as in a supercell."}, "notes": ["Each mass is that of one parabolic band with as many holes and the same conductivity or Seebeck coefficient.", "The values without an axis are for grains of all orientations side by side. In so low a symmetry the axes are the conductivity's principal ones, which are found anew at each doping and temperature.", "While one sign of carrier conducts, the coefficient depends on how the relaxation time changes with energy, and not on its length. The second set of values has scattering in proportion to the density of states, which in doped crystals missed measurements by more, nearly always falling short, and sometimes had the wrong sign.", "Doping only moves the Fermi level in the static crystal's bands, which is crude at 10²¹ per cm³. Phonon drag and polarons are left out, and whether the crystal can be so doped or so heated isn't calculated.", "The remaining notes are on the crystal's structure and ground state.", "The gap in r²SCAN is typically 20 to 30% too narrow, by our tests."], "caution": "Some of these results are doubtful; see the notes after them.", "values": {"net_doping_per_cm3": [1e+18, 1e+19, 1e+20, 1e+21], "seebeck_coefficient_microvolt_per_K": {"300 K": [755, 557, 358, 158], "600 K": [804, 606, 407, 208], "900 K": [826, 627, 429, 228]}, "seebeck_coefficient_with_scattering_by_density_of_states_microvolt_per_K": {"300 K": [751, 553, 355, 164], "600 K": [818, 620, 422, 225], "900 K": [840, 641, 443, 243]}, "seebeck_coefficient_by_axis_microvolt_per_K": {"best conducting": {"300 K": [755, 557, 358, 159], "600 K": [808, 610, 411, 213], "900 K": [828, 630, 431, 231]}, "second": {"300 K": [752, 553, 354, 152], "600 K": [790, 592, 393, 191], "900 K": [812, 614, 415, 214]}, "third": {"300 K": [778, 579, 380, 180], "600 K": [827, 629, 430, 231], "900 K": [852, 653, 455, 255]}}, "conductivity_over_relaxation_time_1e18_per_ohm_m_s": {"300 K": [0.003, 0.03, 0.29, 2.6], "600 K": [0.002, 0.02, 0.2, 1.8], "900 K": [0.0015, 0.015, 0.15, 1.4]}, "conductivity_over_relaxation_time_by_axis_1e18_per_ohm_m_s": {"best conducting": {"300 K": [0.0056, 0.056, 0.55, 4.8], "600 K": [0.0037, 0.037, 0.37, 3.5], "900 K": [0.003, 0.03, 0.29, 2.8]}, "second": {"300 K": [0.0028, 0.028, 0.28, 2.4], "600 K": [0.0017, 0.017, 0.17, 1.6], "900 K": [0.0013, 0.013, 0.12, 1.1]}, "third": {"300 K": [0.00054, 0.0054, 0.053, 0.5], "600 K": [0.00042, 0.0042, 0.042, 0.41], "900 K": [0.00037, 0.0037, 0.037, 0.36]}}, "fermi_level_below_the_valence_band_top_eV": {"300 K": [-0.18, -0.12, -0.06, 0.0], "600 K": [-0.41, -0.29, -0.17, -0.04], "900 K": [-0.64, -0.46, -0.28, -0.1]}, "conductivity_mass_in_electron_masses": {"300 K": [9.5, 9.5, 9.6, 11], "600 K": [14, 14, 14, 16], "900 K": [18, 18, 19, 20]}, "seebeck_mass_in_electron_masses": {"300 K": [7.6, 7.6, 7.5, 6.6], "600 K": [5.5, 5.5, 5.5, 5.1], "900 K": [4.4, 4.4, 4.3, 4.1]}, "highest_power_factor_over_relaxation_time_1e10_W_per_m_K2_s": {"300 K": 6.8, "600 K": 7.8, "900 K": 7.5}, "doping_at_that_power_factor_per_cm3": {"300 K": 7e+20, "600 K": 1e+21, "900 K": 1e+21}, "seebeck_coefficient_at_that_power_factor_microvolt_per_K": {"300 K": 195, "600 K": 208, "900 K": 228}, "gap_of_these_bands_eV": 7.05}, "structure": {"cell": {"a": 6.679, "b": 7.322, "c": 8.213, "alpha": 85.09, "beta": 77.26, "gamma": 72.56}, "sites": [["Ca", "2i", 0.1905, 0.2523, 0.0057], ["Ca", "2i", 0.2384, 0.6404, 0.2565], ["H", "2i", 0.1646, 0.2729, 0.5224], ["H", "2i", 0.1919, 0.0893, 0.6356], ["H", "2i", 0.1735, 0.0533, 0.3544], ["H", "2i", 0.3995, 0.9863, 0.2432], ["P", "2i", 0.2406, 0.5078, 0.6864], ["P", "2i", 0.3334, 0.7879, 0.8534], ["O", "2i", 0.0222, 0.5118, 0.7992], ["O", "2i", 0.101, 0.1673, 0.5615], ["O", "2i", 0.1588, 0.7605, -0.0008], ["O", "2i", 0.2483, 0.9996, 0.2444], ["O", "2i", 0.248, 0.4783, 0.5061], ["O", "2i", 0.2762, 0.7165, 0.6919], ["O", "2i", 0.3221, 0.9975, 0.8152], ["O", "2i", 0.4108, 0.3627, 0.7637], ["O", "2i", 0.4427, 0.3306, 0.1296]], "relaxed_in": "r²SCAN", "starting_structure": "a measured one from the Crystallography Open Database"}, "ground_state": {"method": "r²SCAN", "program": "dft", "energy_above_hull_meV_per_atom": 6, "magnetic_order": "none"}, "notes_on_the_results": {"notes": ["The holes are so heavy that they may hop rather than move in bands, which the calculation assumes.", "The bands are r²SCAN's, corrected by a fit to HSE06's own levels at 37 k-points. Near the edges the fit misses a point that is left out of it by about 1 meV, on average.", "The bands have a gap of 7.05 eV, against a gap of 5.89 eV in r²SCAN with spin–orbit coupling.", "Within 0.3 eV of their top, the valence bands have maxima at the zone-boundary point k = (0, 0.5, 0.5) (one valley), at the zone-boundary point k = (0, 0, 0.5) (one valley, 0.07 eV lower) and at a point near k = (0.25, −0.2, 0.52) (2 valleys, 0.23 eV lower). Here k is in the reciprocal axes of the conventional cell. Valleys with a barrier of under 15 meV between them count as one. Where two bands cross, the interpolation can make the crossing look like a valley.", "The sums count the calculated bands' states within 1.2 eV of the band edges, with BoltzTraP2's limit on the Fermi function's argument (fd._FD_XMAX) set to 60. For the second set, our script finds the mean squared velocity at each energy in bins of 0.005 meV, on up to eight randomly shifted k-meshes.", "BoltzTraP2 interpolated the bands from 494 k-points that symmetry leaves distinct, and misses further points near the edges by about 1 meV. The crystal's lattice planes lie up to 8.0 Å apart, so each k-point near a band edge was put on a line of 12 across the zone, at right angles to those planes. As a check, the sums were repeated with lines of half as many, and with a Fourier series that is smoother from one line to the next, each time with other random shifts. That changes the given tables of Seebeck coefficients and conductivities by 2% or less, with a coefficient's size taken as at least 86 μV/K and at most 500.", "The highest power factor is sought among the dopings of 10¹⁷ to 10²¹ per cm³ that give the coefficient the carriers' own sign, and leave the Fermi level within 0.5 eV of the gap. At 600 and 900 K it is still rising at one of those limits."]}, "run_times": {"this_property": ["r²SCAN+SOC single point with band energies, 5 runs (34 atoms, 32 k-points): from 21 s (bands at 7 k-points) to 2.4 min (bands at 61 k-points) on 16 vCPUs, summing to 4.6 min.", "Gaussian-process model of a hybrid's correction to the bands, 3 runs: 1 to 2 s each on 4 vCPUs (AMD EPYC), summing to 4 s.", "HSE06+SOC single point with band energies, 3 runs (34 atoms, 12 k-points, light settings): from 1.8 min (bands at 9 k-points) to 2.6 min (bands at 12 k-points) on 32 vCPUs (Intel Xeon), summing to 6.4 min.", "r²SCAN+SOC single point with band energies, 5 runs (34 atoms, 32 k-points): from 99 s (bands at 75 k-points) to 3.4 min (bands at 76 k-points) on 16 vCPUs (Intel Xeon), summing to 12 min.", "BoltzTraP2, band interpolation and Boltzmann transport, 3 runs (34 atoms, 14 bands): from 21 s to 21 s (both of those: 494 irreducible k-points) on 4 vCPUs (AMD EPYC), summing to 63 s.", "BoltzTraP2, band interpolation and search for valleys (34 atoms, 14 bands, 121 irreducible k-points): 4 s on 4 vCPUs (AMD EPYC).", "Together these used 7.9 vCPU-hours."]}}